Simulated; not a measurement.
{"formula": "Sc2MgSi2", "space_group": "P4/mbm", "property": "optical response and colour of a metal", "method": {"name": "r²SCAN", "program": "dft", "known_error": "In our tests on 21 metals, its reflectance near 633 nm missed the measured one by 4 percentage points in the median, but by 19 to 28 in copper, TiN and AuAl₂, and in an earlier test by 38 in VN."}, "notes": ["The spectrum is that of independent particles, without local fields or spin–orbit coupling. The free electrons' damping isn't calculated, but taken as 0.1 eV. The transitions between bands are smeared by 0.1 eV, and their lifetimes, which would smooth peaks and dips, are left out.", "A reflectance is a flat surface's at normal incidence, and the colour is that of its mirror reflection in daylight. They and ε are means over polarisations. The film is free-standing and has that mean ε, and the sunlight is AM1.5G. The sphere is far smaller than the wavelength, and a value for a range is a mean over photon energy. The dip is the lowest clear local minimum from 390 to 750 nm, and its place is only rough.", "The lowest plasmon is taken as the first energy at which ε₁ rises through zero with an ε₂ under 2, or under 5 if that zero is sharp. The strongest peak of energy loss can lie far higher. Over 8 eV ε₁ often grazes zero, so the plasmon can be many eV wide, and another zero could have counted. Its energy hasn't been tested against measurement."], "structure": {"cell": {"a": 6.882, "c": 3.935}, "sites": [["Sc", "4g", 0.1772, 0.6772, 0], ["Mg", "2b", 0, 0, 0.5], ["Si", "4h", 0.3795, 0.8795, 0.5]], "relaxed_in": "r²SCAN", "starting_structure": "a calculated one, made by putting other elements into a structure from the Materials Project or the Crystallography Open Database and relaxing it with the learned potential PET-OMat"}, "values": {"unscreened_plasma_energy_of_free_electrons_eV": 2.8, "least_unscreened_plasma_energy_over_polarisations_eV": 2.5, "polarisation_of_plasmon_and_onset": "along c", "lowest_plasmon_eV": 15.45, "interband_onset_eV": null, "reflectance_percent": {"450 nm": 47, "550 nm": 51, "633 nm": 52, "650 nm": 52}, "permittivity_at_633_nm": {"ε1": 5.3, "ε2": 23}, "dip_in_reflectance": {"wavelength_nm": 410, "reflectance_percent": 43}, "interband_ε2": {"0.5 eV": 30, "0.75 eV": 25, "1 eV": 24, "1.25 eV": 22, "1.5 eV": 17, "2 eV": 23, "3 eV": 11, "5 eV": 9.1}, "colour_CIELAB": {"L*": 76, "a*": -1, "b*": 4, "C*": 4}, "sunlight_absorbed_by_an_opaque_piece_percent": 50, "daylight_through_a_10_nm_film_percent": 23, "width_of_hyperbolic_range_eV": 0.0, "absorption_of_a_small_sphere_in_water_um2_per_um3": {"400 to 700 nm": 14, "700 to 1350 nm": 5.2}, "mean_interband_ε2_from_800_to_2500_nm": 23}, "ground_state": {"method": "r²SCAN", "program": "dft", "energy_above_hull_meV_per_atom": 0, "magnetic_order": "none"}, "notes_on_the_results": {"notes": ["The free electrons' plasma energy is 2.80 eV (2.5 across c and 3.3 along c). The plasmon is given for light polarised along c, where the crystal conducts best. That polarisation's ε₁ first rises through zero at 0.83 eV, but with an ε₂ of 13 that is too damped to count as a plasmon. The lowest zero that is sharp, or has little loss, is the plasmon at 15.45 eV.", "Up to 8 eV, the mean ε₂ of the transitions between bands has local peaks of 24 at 1.9 eV and 14 at 3.3 eV. For light polarised along c, the ε₂ of the transitions between bands is already over 1 at 0.3 eV, the lowest energy that is looked at, so no onset is given. A clear window, in which it stays under 1 just above the plasmon, is looked for only where the plasmon lies under 5 eV.", "At 633 nm, by axis, ε is 5.9 + 28i across c and 4.1 + 13i along c. Depending on the polarisation, it reflects 56% across c and 43% along c, a contrast of 14 points by the unrounded values.", "The absorption of a small sphere of it in water has no strong, clear peak between 0.5 and 5 eV, but rises to 55 μm² per μm³ by 5 eV. The sphere's plasmon needs ε₁ near −3.5 and a small ε₂.", "From 2.20 eV to 3.03 eV, ε₁ is negative for one polarisation and positive for another, and that is the widest of several such stretches. But to count as hyperbolic it has to be larger in size than ε₂ in both, and no such range is 0.05 eV wide. Within that stretch it comes nearest at 2.68 eV, where ε is −5.3 + 14i across c and 7.5 + 9.5i along c."]}, "run_times": {"this_property": ["r²SCAN single point with independent-particle optics (10 atoms, 350 k-points, 175-point k-mesh for the optics, 117 bands, k·p interpolation between the k-points): 51 s on 4 vCPUs (AMD EPYC)."]}}